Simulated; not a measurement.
{"fragment": "N2", "formula": "N2", "face": "Rh(100)", "about": "Part of a network of reactions for the thermal atomic layer deposition of Rh on itself. The slab was cut from the crystal at rev-vdW-DF2's lattice (a = 3.811 Å), and is 7.6 Å thick, with its lowest 60% of atoms held. In rev-vdW-DF2 its surface energy is 14% above that of the lowest face that was tried, (111). In rev-vdW-DF2's tests of this slab with Cl, CO and an adatom, a finer k-mesh than the energies' moved an energy of adsorption by up to 0.01 eV (0.6%), a wider cell (where the site was the same) by 0.007 eV (0.4%), and more held layers by 0.02 eV (1.1%), where the percentages are of those energies' mean size.", "method": "Plane-wave PAW DFT. rev-vdW-DF2 made the structures and vibrations, from starts that learned potentials proposed, and r²SCAN+rVV10, optB88-vdW and RPBE are single points on those structures. optB88-vdW is close kin to rev-vdW-DF2, so their agreement shows little, and RPBE has no dispersion, so it binds large fragments too weakly. A star marks what is adsorbed. Each fragment is alone in its cell on a clean face, where a film that grows is crowded and rough. Energies are electronic, with no zero-point energy unless they say so. The slab is Rh80, with its lowest 48 atoms held, in a cell of 1.16 nm² by 25 Å, with a dipole correction. Its k-mesh is 2×2 shifted for structures and 3×3 for energies, which are extrapolated from a Gaussian smearing of 0.2 eV. Each energy had a search for lower electronic states. rev-vdW-DF2's also tested for a magnet, and the other methods have spin only where it found one. Free molecules and solids were relaxed in rev-vdW-DF2 too, in cells and meshes of their own, and each method has one cutoff for them and the slab. Atoms count as bonded within 1.22 times the sum of their covalent radii plus 0.1 Å, and hollows of different stacking aren't told apart. Wavenumbers are with the slab held still, so by the reduced mass the stretch of a bond to one of its atoms is too low, by up to about half where that atom is much the lighter.", "search": "The learned potential PET-MAD relaxed 40 starts, which were made by docking it at random sites. It then tried 16 changes to the lowest. Another learned potential relaxed 48 more starts. DFT relaxed 5 of the proposed structures.", "known_errors": ["Against 9 binding energies of H, O and small molecules on Ru, Rh and Ir, derived from measurements, the mean absolute error was 0.33 eV (29% of the mean size) in rev-vdW-DF2, 0.49 (43%) in r²SCAN+rVV10, 0.33 (29%) in optB88-vdW and 0.29 (25%) in RPBE. In rev-vdW-DF2, all of them were too strong. RPBE's error is mostly that of NH₃ and two alkanes, which it binds too weakly or not at all. In rev-vdW-DF2, 7 differences between them of over 0.2 eV (0.61 on average) were 25% off, and 100% had the right sign. So rev-vdW-DF2 missed our pass mark (0.2 eV and 25%, with differences under 50% off and 85% right in sign). Trends between faces are barely tested. No measured case had a halogen, a precursor or a large ligand, or was on Mo or a compound.", "A random 75 early fragments were searched again, about three times as hard and from another seed. In rev-vdW-DF2 that found a state over 0.1 eV lower (3% of a mean formation energy) in 6 of them, by at most 0.8 eV. The larger ones among them had had about 50 to 65 starts on PET-MAD, where later ones have 112."], "adsorption_energy_eV": {"reaction": "N2(g) → N2*", "rev-vdW-DF2": -0.74, "r²SCAN+rVV10": -0.94, "optB88-vdW": -0.65, "RPBE": 0.09, "range": "1.03 eV, 170% of their mean size (0.29 eV without RPBE)", "signs": "differ, but only by RPBE's"}, "formation_energy_eV": {"reaction": "2 NH3(g) → N2* + 3 H2(g)", "rev-vdW-DF2": 0.95, "r²SCAN+rVV10": 1.05, "optB88-vdW": 0.9, "RPBE": 1.7, "range": "0.80 eV, 70% of their mean size (0.15 eV without RPBE)", "signs": "agree"}, "desorption": {"about": "Whole, by detailed balance with an ideal gas, assuming that every collision sticks with no barrier, on 15 sites a nm². It may react sooner. The adsorbate's atoms vibrate harmonically on a rigid slab, with imaginary modes and those under 50 cm⁻¹ raised to that, which understates the entropy of what is loosely bound.", "°C": [200, 300, 400], "rev-vdW-DF2_zero_point_change_on_adsorbing_eV": 0.05, "free_energy_of_adsorption_at_10_Pa_eV": {"rev-vdW-DF2": [0.46, 0.71, 0.96], "r²SCAN+rVV10": [0.26, 0.51, 0.76], "optB88-vdW": [0.55, 0.8, 1.05]}, "log10_rate_constant_per_s": {"rev-vdW-DF2": [9.1, 10.4, 11.3], "r²SCAN+rVV10": [7.0, 8.6, 9.8], "optB88-vdW": [10.1, 11.2, 12.0], "range": [3.1, 2.6, 2.2]}, "unbound_at_this_structure_or_too_weakly_bound_for_a_rate_in": ["RPBE"]}, "in_rev-vdW-DF2": {"bonded": "N to 2 Rh (×2)", "bonds_to_the_slab_Å": {"N1–Rh(s)": [2.02, 2.02], "N2–Rh(s)": [2.02, 2.02]}, "own_bonds_Å": {"N1–N2": 1.24}, "bader_charge_e": -0.71, "bader_charges_e": {"N1": -0.36, "N2": -0.36}, "work_function_eV": {"clean": 5.37, "with_it": 5.44}, "d_band_centre_of_the_bonded_atoms_when_clean_eV": -1.69, "largest_move_of_a_slab_atom_Å": 0.12, "wavenumbers_cm-1": "282 333 359 384 445 1317", "poses_and_their_eV_above_it_on_the_structures_mesh": [["N to 2 Rh (×2)", 0.0], ["N to 1 Rh", 0.09], ["N to 2 Rh", 0.32], ["N to 1 Rh (×2)", 0.36]], "structure_Å": "N1 0.00 0.00 1.34; N2 0.00 -1.24 1.34; Rh(s) -1.40 0.77 0.10; Rh(s) 1.40 0.77 0.10; Rh(s) -1.40 -2.01 0.10; Rh(s) 1.40 -2.01 0.10"}, "run_times": ["a search for a fragment's poses with the learned potential PET-MAD (82 atoms): 235 s on 16 vCPUs (Intel Xeon).", "relaxations with a learned potential, and not DFT (82 atoms): 3 s on one shared H100.", "rev-vdW-DF2 relaxation of a slab, 6 runs (80 to 82 atoms): 48 to 192 s each on 16 vCPUs (AMD EPYC, Intel Xeon).", "rev-vdW-DF2 single point on a slab, with a search for lower electronic states, 4 runs (80 to 82 atoms): 36 to 509 s each on 16 vCPUs (AMD EPYC).", "r²SCAN+rVV10 single point on a slab, with a search for lower electronic states, 2 runs (80 to 82 atoms): 157 to 204 s each on 16 vCPUs (AMD EPYC).", "optB88-vdW single point on a slab, with a search for lower electronic states, 2 runs (80 to 82 atoms): 129 to 212 s each on 16 vCPUs (Intel Xeon).", "RPBE single point on a slab, with a search for lower electronic states, 2 runs (80 to 82 atoms): 41 to 153 s each on 16 vCPUs (AMD EPYC, Intel Xeon).", "rev-vdW-DF2 force constants of an adsorbate by finite differences in the DFT code (82 atoms): 389 s on 16 vCPUs (Intel Xeon)."]}